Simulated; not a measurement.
{"formula": "CuAlO2", "space_group": "R-3m", "property": "dielectric response", "method": {"name": "r²SCAN perturbation theory, at 0 K", "program": "dft", "known_error": "In our tests against measurements, in r²SCAN, electronic permittivities over 5, in transition metals' compounds, were typically 16% too high (12 crystals), and static ones under 20 in those compounds were 13% off (10, mostly measured at room temperature)."}, "notes": ["Our six compounds of Cu had electronic permittivities 15 to 38% too high.", "The indices and the reflectance, at normal incidence, hold well below the gap and above the vibrations, and the polarisability is by Clausius and Mossotti's relation. A single permittivity is a mean over directions, and the single index and the reflectance follow from the mean electronic permittivity. The principal indices are listed lowest first, and the birefringence is their spread.", "Tensors have x along a and y in the plane of a and b, and a Born tensor is that of the atom at its site's listed position, with a row for each direction of the field.", "The listed frequencies are harmonic, at Γ and transverse, with each degenerate set given once. Stability away from Γ wasn't calculated.", "The remaining notes are on the crystal's structure and ground state.", "r²SCAN puts Cu's and Ag's filled d levels too high, so such a compound's gap is typically 0.8 to 1.5 eV too narrow, and can close."], "values": {"static_permittivity": 9.05, "electronic_permittivity": 5.25, "ionic_permittivity": 3.8, "refractive_index": 2.29, "principal_refractive_indices": [2.046, 2.405, 2.405], "birefringence": 0.358, "reflectance_below_the_gap": 0.154, "electronic_polarisability_Å3_per_formula_unit": 5.54, "static_permittivity_tensor": [[10.2, 0, 0], [0, 10.2, 0], [0, 0, 6.72]], "electronic_permittivity_tensor": [[5.78, 0, 0], [0, 5.78, 0], [0, 0, 4.19]], "born_charges_e": [{"site": "Cu", "mean": 1.07, "tensor": [[0.85, 0, 0], [0, 0.85, 0], [0, 0, 1.52]]}, {"site": "Al", "mean": 3.04, "tensor": [[3.08, 0, 0], [0, 3.08, 0], [0, 0, 2.95]]}, {"site": "O", "mean": -2.06, "tensor": [[-1.96, 0, 0], [0, -1.96, 0], [0, 0, -2.24]]}], "infrared_active_frequencies_cm-1": [158, 465, 507, 696], "permittivity_that_each_adds": [0.25, 0.0, 2.7, 0.84], "other_optical_frequencies_cm-1": [427, 773], "highest_polar_longitudinal_frequency_cm-1": 881}, "measured": ["The measured highest Raman-active phonon that isn't an LO mode is 767 cm⁻¹, by Raman scattering (quoted by Salke et al., Vibrational Spectroscopy, 2015).", "The measured static permittivity is 5.5, along c, at room temperature, by infrared reflectance, on a single crystal (Ferrer-Roca et al., Physical Review B, 2024).", "The measured electronic permittivity is 3.6, along c (quoted by Ferrer-Roca et al., Physical Review B, 2024).", "The measured electronic permittivity is 5.1, in the basal plane, from optical interference measurements, on a single crystal (Pellicer-Porres et al., Semiconductor Science and Technology, 2008).", "A measured frequency includes anharmonicity, which a harmonic one leaves out, and a mode that the measurement doesn't see can lie higher.", "A static permittivity can change greatly with temperature where a phonon is soft.", "Measured: highest zone-centre phonon 767 cm⁻¹ (delafossite, powder, Raman spectroscopy).", "Measured: highest zone-centre phonon 767.2 cm⁻¹ (rhombohedral delafossite, Raman spectroscopy).", "Measured: static permittivity 9.3 (single crystal, in the basal plane, infrared reflectance and fringe fit)."], "structure": {"cell": {"a": 2.845, "c": 16.943}, "sites": [["Cu", "3a", 0, 0, 0], ["Al", "3b", 0, 0, 0.5], ["O", "6c", 0, 0, 0.1098]], "relaxed_in": "r²SCAN", "starting_structure": "a calculated one from the Materials Project"}, "ground_state": {"method": "r²SCAN", "program": "dft", "energy_above_hull_meV_per_atom": 0, "magnetic_order": "none"}, "notes_on_the_results": {"notes": ["Of the 3.80 that the ions add to the mean permittivity, 2.70 comes from the vibration at 507 cm⁻¹ (kinetic energy 51% O and 49% Al) and 0.84 from that at 696 cm⁻¹ (62% O and 35% Al). The lowest vibration that adds 0.1 or more is at 158 cm⁻¹ (48% Cu, 29% Al and 23% O), and adds 0.25. The polar vibrations' mean frequency, weighted by what each adds and taken over inverse squares, is 412 cm⁻¹.", "The lowest optical vibration's kinetic energy is 48% Cu, 29% Al and 23% O, and the highest one's 100% O.", "The structure's symmetry forbids piezoelectricity."]}, "run_times": {"this_property": ["r²SCAN DFPT Γ-point phonons, permittivity and Born charges with their ground state (4 atoms, 400 k-points, 400-point k-mesh for the field's response in a reduced basis): 1.9 min on 4 vCPUs (AMD EPYC)."]}}